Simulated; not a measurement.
{"formula": "CaZnAl3", "space_group": "I4mm", "property": "electric field gradients and quadrupole couplings", "method": {"name": "r²SCAN", "program": "dft", "known_error": "In our tests on 74 crystals, 83 quadrupole couplings of various elements lay typically 10% from the measured ones, and within 25% four times in five, though small ones can be far off."}, "notes": ["The gradients are for atoms at rest. Vzz is the tensor's principal value of largest size. A coupling is the size of eQVzz/h, for the isotope's tabulated quadrupole moment Q (Stone, IAEA, INDC(NDS)-0833, 2021). A site's number counts its element's sites in the structure's order."], "caution": "Some of these results are doubtful; see the notes after them.", "structure": {"cell": {"a": 4.162, "c": 11.383}, "sites": [["Ca", "2a", 0, 0, 0], ["Zn", "2a", 0, 0, 0.3927], ["Al", "2a", 0, 0, 0.611], ["Al", "4b", 0, 0.5, 0.2573]], "relaxed_in": "r²SCAN", "starting_structure": "a calculated one from the Open Quantum Materials Database"}, "values": {"sites": {"Ca": {"Vzz_1e21_V_per_m2": 1.12, "asymmetry": 0.0, "isotope": "43Ca", "quadrupole_coupling_size_MHz": 1.11, "highest_NQR_line_MHz": 0.238}, "Zn": {"Vzz_1e21_V_per_m2": -2.92, "asymmetry": 0.0, "isotope": "67Zn", "quadrupole_coupling_size_MHz": 8.6, "highest_NQR_line_MHz": 2.58}, "Al1": {"Vzz_1e21_V_per_m2": -1.56, "asymmetry": 0.0, "Vzz_axis": "along c (towards a neighbouring Zn)", "isotope": "27Al", "quadrupole_coupling_size_MHz": 5.54, "highest_NQR_line_MHz": 1.66}, "Al2": {"Vzz_1e21_V_per_m2": -1.39, "asymmetry": 0.06, "Vzz_axis": "along c", "isotope": "27Al", "quadrupole_coupling_size_MHz": 4.92, "highest_NQR_line_MHz": 1.47}}}, "ground_state": {"method": "r²SCAN", "program": "dft", "energy_above_hull_meV_per_atom": 0, "magnetic_order": "none"}, "notes_on_the_results": {"notes": ["By Löwdin's projections, Al1's p orbital along the axis of Vzz holds 0.98 electrons, and the two across it 0.80 each on average; Al2's p orbital along the axis of Vzz holds 0.96 electrons, and the two across it 0.75 each on average. These counts move charge from anions to cations, so they compare only between sites with like neighbours, and to about 0.03 electron. In our tests such counts followed large changes of a gradient, but not always those of about 10%.", "At Ca and Zn, a coarser mesh of k-points may change the gradient by up to a quarter, or by 0.04 × 10²¹ V/m² where it is small."]}, "run_times": {"this_property": ["r²SCAN single point with electric field gradients, 2 runs (5 atoms): 18 s (1,944 k-points) and 28 s (4,000 k-points) on 4 vCPUs (AMD EPYC).", "r²SCAN single point (5 atoms, 864 k-points): 13 s on 4 vCPUs (AMD EPYC).", "Together these used 3.9 vCPU-minutes."]}}